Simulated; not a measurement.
{"material": "amorphous Lu₀.₇Ba₀.₃O₁.₃₅ on 4H-SiC", "family": "amorphous insulators on GaN and silicon carbide", "design": {"channel": "4H-SiC", "host": "Lu", "guest": "Ba", "share": 0.3, "nitrogen": 0}, "what": "one cell of amorphous Lu₀.₇Ba₀.₃O₁.₃₅", "formula": "Ba12Lu28O54", "method": "Quenched from the melt with the learned potential PET-MAD, which also gave the vibrations, and relaxed with its cell in r²SCAN (our DFT code). The gap with vibrations is from one snapshot, so its difference from the gap at rest is noisy. A gap is at Γ. It passes over one filled level for every 20 anions, and up to as many empty ones that are spread over fewer than ten atoms. The optical permittivity is from r²SCAN in VASP.", "check_against_measurements": {"summary": "Barriers for holes were compared with 18 photoemission values from three groups, mostly of simple oxides on GaN. A change of insulator within one group's values was 0.63 eV off, against 1.03 eV for predicting no change, but among the metal oxides alone it was hardly better than predicting no change. Barriers for electrons failed the same check (1.6 eV off, no better than no change), and oxynitrides, the interface's own dipole and the other properties are unchecked.", "properties": {"barrier for holes": {"bar": "missed, with an error in a change of 0.63 eV, where 0.5 was allowed and predicting no change gives 1.03", "least_change_taken_as_resolved": "0.65 eV"}}, "failed": {"barrier for electrons": "an error in a change of 1.63 eV, against a bar of 0.50 and 1.60 for predicting no change"}}, "known_limit": "Against 12 measured cases on GaN and SiC, ten of this method's conduction edges were within about 0.8 eV, as often high as low. MgO's was about 3 eV too low, and that of an oxide of Al and Ti 1.5 eV too high. So a change in the barrier for electrons between insulators was no better than predicting none.", "caveats": ["By our own rule, a cell is partly crystallised if its cations' strongest Bragg peak is over half a perfect crystal's. Glassy ones have 0.15 to 0.4 of it, and some lie between.", "The hybrid's gaps of these glasses can miss those of real films by about 2 eV either way. Silica's is 9.9 eV against a measured 8.9 (Afanas'ev and Stesmans, 2000), and MgO's barriers on GaN are 2.3 eV for holes and 0.1 for electrons, against a measured 1.2 and 2.8 (Supardan and colleagues, 2019)."], "quench_ps": 13.8, "partly_crystallised": false, "density_g_cm3": 7.784, "optical_permittivity_zz": 3.627, "gap_ev": {"r2scan": 3.282, "hse06": 4.37, "dielectric_dependent_pbe0": 5.325, "dielectric_dependent_pbe0_with_vibrations": 5.127}, "cations": {"Ba": {"anions_around": 5.667, "median_bond_angstrom": 2.719}, "Lu": {"anions_around": 5.5, "median_bond_angstrom": 2.205}}, "largest_force_left_ev_angstrom": 0.221, "structure_from_learned_potential": {"lattice_angstrom": [[11.679, 0.0, 0.0], [0.0, 11.679, 0.0], [0.0, 0.0, 11.679]], "sites_fractional": [["Ba", 0.5072, 0.9836, 0.2318], ["O", 0.6976, 0.8916, 0.9459], ["Lu", 0.8338, 0.5753, 0.0381], ["Ba", 0.4486, 0.7748, 0.5581], ["O", 0.5454, 0.4351, 0.2747], ["Ba", 0.6626, 0.0002, 0.6006], ["Ba", 0.8141, 0.1089, 0.3295], ["O", 0.714, 0.6135, 0.9016], ["O", 0.7492, 0.4597, 0.4603], ["Lu", 0.2559, 0.9411, 0.0143], ["O", 0.442, 0.6086, 0.9218], ["O", 0.0733, 0.9369, 0.9663], ["O", 0.8556, 0.3976, 0.0912], ["Lu", 0.8708, 0.9848, 0.8955], ["O", 0.1461, 0.5687, 0.3867], ["Lu", 0.7527, 0.8531, 0.1099], ["O", 0.3973, 0.2211, 0.2374], ["Ba", 0.8609, 0.7556, 0.3387], ["O", 0.0719, 0.1905, 0.0493], ["O", 0.9894, 0.9746, 0.5961], ["O", 0.5524, 0.2957, 0.5479], ["Lu", 0.574, 0.6276, 0.2647], ["O", 0.3926, 0.6513, 0.2108], ["Lu", 0.9392, 0.7742, 0.6564], ["Lu", 0.7222, 0.3379, 0.5927], ["Lu", 0.2556, 0.207, 0.1154], ["O", 0.6068, 0.6839, 0.4323], ["Lu", 0.1778, 0.6445, 0.5461], ["O", 0.8916, 0.3316, 0.3153], ["O", 0.0628, 0.2609, 0.5626], ["O", 0.7327, 0.0615, 0.7998], ["Lu", 0.5584, 0.9937, 0.8777], ["O", 0.1692, 0.3421, 0.2116], ["O", 0.8806, 0.5922, 0.6453], ["Lu", 0.3986, 0.2197, 0.858], ["O", 0.3536, 0.5813, 0.5605], ["O", 0.0113, 0.1462, 0.2629], ["O", 0.8575, 0.0148, 0.0762], ["Lu", 0.4487, 0.4363, 0.6081], ["Lu", 0.5709, 0.5081, 0.862], ["O", 0.1039, 0.7539, 0.7478], ["Lu", 0.1943, 0.3414, 0.6568], ["Ba", 0.1853, 0.7333, 0.2501], ["O", 0.7876, 0.1769, 0.5424], ["O", 0.5532, 0.8534, 0.7525], ["Ba", 0.7686, 0.2478, 0.9311], ["O", 0.245, 0.0307, 0.5346], ["O", 0.3963, 0.3899, 0.7711], ["Lu", 0.5192, 0.2966, 0.1015], ["O", 0.2521, 0.186, 0.7343], ["O", 0.7507, 0.5852, 0.2131], ["O", 0.2288, 0.0196, 0.1695], ["Lu", 0.0302, 0.0139, 0.145], ["O", 0.1091, 0.5027, 0.6461], ["O", 0.2732, 0.1104, 0.9449], ["O", 0.3252, 0.3114, 0.5191], ["O", 0.6488, 0.2324, 0.24], ["Lu", 0.3851, 0.1386, 0.5838], ["O", 0.8896, 0.8169, 0.8324], ["Lu", 0.9689, 0.4804, 0.7654], ["O", 0.4954, 0.0848, 0.4415], ["O", 0.618, 0.3924, 0.9859], ["O", 0.9807, 0.1069, 0.8094], ["O", 0.8519, 0.3361, 0.7269], ["Lu", 0.1178, 0.1923, 0.8784], ["Lu", 0.4313, 0.7312, 0.0472], ["O", 0.6118, 0.5041, 0.6737], ["Ba", 0.1793, 0.1819, 0.3862], ["Lu", 0.5218, 0.2534, 0.3695], ["O", 0.0189, 0.75, 0.4962], ["Ba", 0.9767, 0.4536, 0.4649], ["O", 0.3546, 0.3253, 0.0149], ["Ba", 0.3166, 0.4629, 0.3139], ["Ba", 0.1833, 0.9603, 0.7321], ["Lu", 0.9379, 0.1567, 0.6406], ["O", 0.2283, 0.7525, 0.0203], ["Lu", 0.1058, 0.9098, 0.4639], ["O", 0.1076, 0.3607, 0.8259], ["O", 0.9026, 0.7437, 0.0887], ["O", 0.5378, 0.1583, 0.9794], ["O", 0.752, 0.7845, 0.6258], ["O", 0.4343, 0.9117, 0.0051], ["Lu", 0.0417, 0.7533, 0.929], ["O", 0.4738, 0.0942, 0.7363], ["O", 0.249, 0.7968, 0.4672], ["O", 0.0335, 0.903, 0.2977], ["Lu", 0.9977, 0.3069, 0.1719], ["Lu", 0.7427, 0.407, 0.257], ["Ba", 0.2489, 0.5084, 0.9249], ["O", 0.7219, 0.9178, 0.2768], ["Lu", 0.7062, 0.7713, 0.8103], ["O", 0.9869, 0.5737, 0.9234], ["O", 0.5887, 0.7627, 0.1384], ["Lu", 0.713, 0.61, 0.5641]]}, "structure_after_r2scan": {"lattice_angstrom": [[11.161, -0.107, -0.403], [-0.107, 11.989, -0.0], [-0.403, -0.0, 11.831]], "sites_fractional": [["Ba", 0.4943, 0.9985, 0.1901], ["O", 0.6966, 0.8838, 0.9447], ["Lu", 0.8264, 0.5811, 0.0485], ["Ba", 0.5083, 0.8355, 0.5164], ["O", 0.5543, 0.4539, 0.2125], ["Ba", 0.6869, 0.0516, 0.6353], ["Ba", 0.8247, 0.1109, 0.3132], ["O", 0.6902, 0.6148, 0.9186], ["O", 0.7495, 0.4633, 0.4568], ["Lu", 0.2389, 0.9574, 0.9855], ["O", 0.406, 0.6089, 0.9138], ["O", 0.0503, 0.9365, 0.9804], ["O", 0.8286, 0.4068, 0.1016], ["Lu", 0.8698, 0.9892, 0.9061], ["O", 0.1654, 0.5767, 0.3638], ["Lu", 0.7549, 0.8516, 0.113], ["O", 0.389, 0.2199, 0.2485], ["Ba", 0.83, 0.7821, 0.3813], ["O", 0.0365, 0.2291, 0.0169], ["O", 0.9714, 0.9372, 0.5694], ["O", 0.6192, 0.2786, 0.555], ["Lu", 0.5766, 0.6328, 0.2461], ["O", 0.3755, 0.6456, 0.1971], ["Lu", 0.9446, 0.7769, 0.656], ["Lu", 0.8068, 0.3194, 0.5629], ["Lu", 0.2348, 0.2058, 0.119], ["O", 0.6082, 0.676, 0.417], ["Lu", 0.2146, 0.6325, 0.5269], ["O", 0.9092, 0.3326, 0.3249], ["O", 0.0494, 0.3019, 0.5693], ["O", 0.7187, 0.0836, 0.8392], ["Lu", 0.5529, 0.9967, 0.8853], ["O", 0.1634, 0.3701, 0.1865], ["O", 0.8807, 0.6013, 0.639], ["Lu", 0.4071, 0.2313, 0.8785], ["O", 0.3482, 0.5008, 0.5341], ["O", 0.0479, 0.1543, 0.2325], ["O", 0.8556, 0.0078, 0.0915], ["Lu", 0.4841, 0.4003, 0.6093], ["Lu", 0.5408, 0.5042, 0.8629], ["O", 0.0979, 0.7516, 0.77], ["Lu", 0.2095, 0.3737, 0.6686], ["Ba", 0.1426, 0.7213, 0.2198], ["O", 0.8473, 0.1507, 0.532], ["O", 0.5397, 0.8606, 0.7471], ["Ba", 0.7795, 0.2769, 0.9084], ["O", 0.1796, 0.0609, 0.5234], ["O", 0.4017, 0.3798, 0.7607], ["Lu", 0.5197, 0.2947, 0.1205], ["O", 0.2277, 0.1966, 0.7202], ["O", 0.7667, 0.5982, 0.2275], ["O", 0.2393, 0.0125, 0.1489], ["Lu", 0.0384, 0.9963, 0.1595], ["O", 0.1259, 0.5317, 0.6457], ["O", 0.2529, 0.1294, 0.9445], ["O", 0.3695, 0.2666, 0.515], ["O", 0.6437, 0.2417, 0.2745], ["Lu", 0.3477, 0.1158, 0.6089], ["O", 0.8761, 0.8278, 0.821], ["Lu", 0.9795, 0.5028, 0.7634], ["O", 0.4864, 0.0548, 0.4794], ["O", 0.5705, 0.3502, 0.9476], ["O", 0.9687, 0.0993, 0.7836], ["O", 0.8478, 0.373, 0.7297], ["Lu", 0.102, 0.207, 0.8583], ["Lu", 0.4089, 0.7295, 0.0431], ["O", 0.5863, 0.54, 0.6885], ["Ba", 0.157, 0.2439, 0.3965], ["Lu", 0.5102, 0.2105, 0.4061], ["O", 0.0397, 0.7285, 0.5002], ["Ba", 0.9802, 0.504, 0.4552], ["O", 0.3456, 0.321, 0.031], ["Ba", 0.3408, 0.4626, 0.3103], ["Ba", 0.3223, 0.7633, 0.7692], ["Lu", 0.0176, 0.1116, 0.614], ["O", 0.2132, 0.7594, 0.0123], ["Lu", 0.12, 0.8926, 0.4759], ["O", 0.1206, 0.3829, 0.8225], ["O", 0.9082, 0.7459, 0.0879], ["O", 0.5167, 0.1293, 0.0186], ["O", 0.7333, 0.7768, 0.6176], ["O", 0.4134, 0.8948, 0.9663], ["Lu", 0.0271, 0.7567, 0.9314], ["O", 0.463, 0.1042, 0.7591], ["O", 0.2857, 0.8004, 0.5374], ["O", 0.0415, 0.8947, 0.3062], ["Lu", 0.9864, 0.3157, 0.1622], ["Lu", 0.7418, 0.4148, 0.2736], ["Ba", 0.2168, 0.491, 0.9936], ["O", 0.7108, 0.9262, 0.2755], ["Lu", 0.6929, 0.7649, 0.8066], ["O", 0.979, 0.5741, 0.9347], ["O", 0.5784, 0.7706, 0.1329], ["Lu", 0.7003, 0.6004, 0.567]]}, "run_times": ["r²SCAN and HSE06 on the channel's crystal in our DFT code (8 atoms): 8 s on 16 vCPUs (Intel Xeon).", "melt, quench and vibrations of the glass with PET-MAD, 6 runs (94 atoms): 1,354 to 1,436 s each on 4 vCPUs (AMD EPYC).", "r²SCAN relaxation of the glass in our DFT code, 6 runs (94 atoms): 343 to 1,235 s each on 16 vCPUs (AMD EPYC, Intel Xeon).", "levels of the glass in our DFT code, once with HSE06 and twice with dielectric-dependent PBE0, 6 runs (94 atoms): 731 to 1,010 s each on 16 vCPUs (Intel Xeon).", "melt and quench of the insulator on the channel with PET-MAD, 10 runs (274 atoms): 994 to 2,173 s each on 16 vCPUs (AMD EPYC).", "r²SCAN relaxation of the stack in our DFT code, 10 runs (370 atoms): 342 to 530 s each on 16 vCPUs (AMD EPYC, Intel Xeon)."]}